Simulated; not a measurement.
{"formula": "ZnIrF6", "space_group": "R-3", "property": "magnetic ground state among collinear orders", "method": {"name": "r²SCAN", "program": "The DFT code, and the DFT code for spin–orbit coupling, in r²SCAN's locally collinear form", "known_error": "On insulators without a U in our tests, it told rightly whether a magnet has a net moment or is an antiferromagnet in 124 of 135, missed measured ordered moments by 0.4 μB on average, and gave an order to 9 of 22 that really have none. Its competing phases and elements may have used one too. Put on one zero, their energies agreed within 0.13 meV per atom in nine of ten, but about one magnetic run in fifty ended in another state."}, "notes": ["The moments are spins alone, and a site's is that within a sphere whose radius is about 0.4 of its atom's shortest bond. That holds only a third to three quarters of a 4d or 5d ion's spin.", "The values with spin–orbit coupling rest on a further run, with no atom moved and the spins started along c. All the others leave it out.", "The magnetic orders were compared without spin–orbit coupling, which is strong on Ir, and can change which is lowest."], "caution": "Some of these results are doubtful; see the notes after them.", "values": {"magnetic_order": "ferromagnetic", "kind_of_order_is_decided_in_this_method": false, "net_moment_μB_per_formula_unit": 1.0, "magnetisation_T": 0.12, "site_moments_μB": {"Ir": 0.52, "F": 0.04}, "with_spin_orbit": {"sizes_of_spin_moments_μB": {"Ir": 0.05}, "net_spin_moment_μB_per_formula_unit": 0.11}, "without_it_on_the_same_k_points": {"sizes_of_spin_moments_μB": {"Ir": 0.52}, "net_spin_moment_μB_per_formula_unit": 1.0}, "list_of_orders": [{"order": "spins opposed in 2/3 of the Ir–Ir pairs at 4.99 Å and 1/3 at 5.43 Å", "energy_meV_per_magnetic_atom": -0.1}, {"order": "spins opposed in none of the Ir–Ir pairs at 4.99 Å and all at 5.43 Å", "energy_meV_per_magnetic_atom": -0.1}, {"order": "parallel spins", "energy_meV_per_magnetic_atom": 0}, {"order": "spins opposed in 2/3 of the Ir–Ir pairs at 4.99 Å and 2/3 at 5.43 Å", "energy_meV_per_magnetic_atom": 0.0}]}, "structure": {"cell": {"a": 4.993, "c": 13.801}, "sites": [["Zn", "3a", 0, 0, 0], ["Ir", "3b", 0, 0, 0.5], ["F", "18f", 0.0097, 0.3592, 0.2491]], "relaxed_in": "r²SCAN", "starting_structure": "a calculated one, made by putting other elements into a structure from the Materials Project or the Crystallography Open Database and relaxing it with the learned potential PET-OMat"}, "ground_state": {"method": "r²SCAN", "program": "The DFT code, and the DFT code for spin–orbit coupling, in r²SCAN's locally collinear form", "energy_above_hull_meV_per_atom": 0}, "notes_on_the_results": {"notes": ["By their coarse meshes of k-points, the list's energies can be several meV off.", "The lowest orders that were compared lie within 1 meV per magnetic atom of each other, so in this method the crystal would order only below about 10 K, if at all, unless other pairs of spins couple more strongly.", "The magnetic order is undecided, since the lowest states are too close to rank with confidence. One of them has opposed spins and no net moment, and the values are for another.", "No state is clearly lower than this one, of those found from five collinear starts. The list's distances and energies, per Ir, are from rougher runs with fewer k-points, on the structure relaxed from parallel spins. With the full k-points, and relaxed only where that promised a gain, the best other state lies 0.1 meV per Ir lower. That is so slight that parallel spins are shown by convention. In the rougher runs, an opposed order at −0.1 meV per Ir has a gap in r²SCAN that is 0.07 eV wider than parallel spins'. The list leaves out the state without moments, which lies at +281.", "Without a U, the gap in r²SCAN of a compound with moments on an open d shell can be several times too narrow.", "The two runs' gaps are 0.69 eV with the coupling and 0.50 eV without it, and the gap that is given adds that change to the ground state's own.", "With spin–orbit coupling, Ir's spin density can point many ways within each atom, and r²SCAN has no unique form for that. The run with it takes the locally collinear form, which follows the spin's direction at each point. The gap and Ir's spin can depend strongly on that choice, and on the code. The projected form, which is the DFT code's default and takes only the spin along one axis, tends to give narrower gaps, and the multicollinear form wider ones. None is known to be the most accurate.", "The integral of the spin density's size, whatever its direction, is 1.07 μB per formula unit with the coupling and 1.08 without it."]}}